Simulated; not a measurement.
{"formula": "ZnRh2O4", "space_group": "Fd-3m", "property": "point defect", "of": {"defect": "Al on Zn's site"}, "method": {"name": "r²SCAN supercell at one k-point, searched from several starting structures in PBEsol, relaxed in VASP, given its energies by single points in our DFT code, corrected for its size, and set against HSE06's band edges", "program": "VASP 6.6.1 for the supercells' structures, with our DFT code for their energies, our DFT code for the band edges and the permittivity, and pydefect 0.10.1 for the correction", "known_error": "Twenty donors' levels were 0.15 eV from measured ones on average, but the seven deeper than 0.1 eV were 0.4 off and the worst 1.4; formation energies were 0.5 eV off for Schottky and Frenkel pairs, nearly all in halides, and a like calculation of neutral oxygen vacancies was 0.8 eV off. All those tests but the oxygen vacancies' had VASP's energies for the supercells, and not our DFT code's. The cells weren't relaxed again in our DFT code, which would usually change the energies only slightly. A capture's relaxation and emission peak are more sensitive to that."}, "notes": ["Charges from +1 to −1 were calculated, in a supercell of 84 atoms whose images lie 10.4 Å apart. There, at one mean-value k-point, away from Γ, VASP relaxed nine defect structures with PBEsol, and then, with r²SCAN, the best at each charge that the defect held. A relaxation stops, often at its first step in the second functional, once it is predicted to gain under 4 meV more in the first or 8 meV in the second, and that gain is counted. One that runs out of steps may have up to 50 meV left. The size correction (after Kumagai and Oba) uses a static permittivity of 11.0.", "Only the nearest neighbours are listed, so longer bonds may be left out. In such a compound of Rh, HSE06's gap may be too wide as well as too narrow, and the levels' depths err with it. The edges' error also passes into the formation energies of charged states, and of those with a shallow or localised carrier.", "The remaining notes are on the crystal's structure and ground state.", "The gap of an oxide of Zn, Cd, In or tetravalent Sn in r²SCAN is often half the real one."], "caution": "Some of these results are doubtful; see the notes after them.", "structure": {"origin_choice": 2, "cell": {"a": 8.521}, "sites": [["Zn", "8a", 0.125, 0.125, 0.125], ["Rh", "16d", 0.5, 0.5, 0.5], ["O", "32e", 0.2599, 0.2599, 0.2599]], "relaxed_in": "r²SCAN", "starting_structure": "a measured one from the Crystallography Open Database"}, "values": {"host_band_gap_eV": 2.9, "stable_charges": [1, 0], "further_charges_may_be_stable": true, "transition_levels": [{"charges": "+1/0", "above_valence_band_eV": 2.7, "below_conduction_band_eV": 0.21, "kind": "electron localised at the defect"}], "formation_energy_with_fermi_level_at_valence_band_top_eV": {"+1": -0.2, "0": 2.49}, "formation_energy_with_fermi_level_in_mid_gap_eV": 1.25, "growth_for_these_energies": {"favours_the_defect": "most", "chemical_potentials_from_elements_at_0_K_eV": {"Al": -6.13, "Zn": -2.05}, "in_equilibrium_with": ["elemental Rh", "solid Rh₂O₃ from the Materials Project", "solid ZnAl₂O₄ from the Materials Project"]}, "unpaired_electrons": {"+1": 0, "0": 1}, "capture_of_a_carrier": {"charge_before": 0, "captures": "hole", "zero_phonon_line_eV": 2.7, "relaxation_energy_eV": 0.67, "mean_phonon_energy_meV": 50, "huang_rhys_factor": 13.4, "classical_barrier_to_nonradiative_capture_eV": 1.54, "emission_peak_if_radiative_eV": 2.03, "emission_width_at_300_K_eV": 0.5}}, "ground_state": {"method": "r²SCAN", "program": "our DFT code", "energy_above_hull_meV_per_atom": 0, "magnetic_order": "none"}, "notes_on_the_results": {"notes": ["Aligned by the mean electrostatic potential, HSE06's valence-band top lies 1.01 eV below r²SCAN's, and its conduction-band bottom 0.55 eV above r²SCAN's, whose gap is 1.34 eV with the supercell's settings. Unless it is said below, a deep level stays put while those edges move, so its depth changes by that edge's shift.", "The formation energies and levels are from single points in our DFT code with r²SCAN, at the same k-point, on the structures that VASP relaxed: the perfect cell's and the defect's at a charge of +1, and also as the trapped electron distorts it. The elements' energies are our DFT code's too, as the chemical potentials are. The structures, the spins, the orbitals that decide which states count and the relaxation that follows a capture are VASP's. So are r²SCAN's own gap and band edges above.", "At the level (+1/0) the electron is localised on a single Rh (one with 6 O neighbours). Its energy is taken from the orbital that it fills, in the distorted cell with that orbital empty, since r²SCAN would spread it out, and moves with the conduction-band bottom from r²SCAN to HSE06. It isn't known whether the defect can turn negative, since no starting structure put a second electron into the first one's distortion.", "At a charge of +1, it has 4 O at 1.82 Å, where Zn had 4 O at 1.99 Å. At a charge of 0 the defect has the localised electron. 63% of its orbital is on one Rh, with 17% in all on two O nearby. The Rh's 6 bonds to O, of 2.04 to 2.13 Å, lengthen by between 0.02 and 0.22 Å.", "At a charge of 0 the defect can capture a hole from the valence-band top, which frees 2.70 eV. The atoms then move, by 1.6 amu^½ Å in mass-weighted distance, and give 0.67 eV to phonons, so the emission peaks at 2.03 eV. Of that relaxation, 0.10 eV is the correction for the cell's size, mostly for the ions' polarisation beyond it. The motion and its forces are only those within the cell. By the forces that set off that motion, the phonons' mean energy is 50 meV, and so the Huang–Rhys factor is 13. That makes the band 0.43 eV wide at half its height in the cold, and 0.50 eV at 300 K. The two states' parabolas cross 1.5 eV up, which is the classical barrier to capture without light. Any error in HSE06's gap passes into these energies. Stiff modes rule the phonons' mean energy, so the Huang–Rhys factor is a lower bound. In our tests in GaN, this method's emission peaks were 0.15 to 0.9 eV too low.", "At a charge of −1 the extra electrons spread widely from each of the search's usual starting structures that settled in PBEsol, whose conduction band lies too low. So three distorted starting structures were relaxed again at a k-point where that band lies 0.14 eV higher. None gave a settled structure with those electrons localised in the gap. A DX centre isn't ruled out.", "O₂ is taken as no richer than at 1000 K and 1 bar, and all else is at 0 K. With the Fermi level less than 0.20 eV above the valence-band top its energy is below zero, so it would form until it had pushed the Fermi level back."]}, "run_times": {"this_property": ["Our DFT code, r²SCAN single point, 4 runs: from 4 s (14 atoms, 4×4×4 k-mesh) to 65 s (84 atoms, 1 k-point) on 4 vCPUs, summing to 2.6 min.", "Our DFT code, HSE06 single point with band energies (14 atoms, 5×5×5 k-mesh, bands at 3 k-points): 57 s on 16 vCPUs (AMD EPYC).", "Our DFT code, r²SCAN single point with band energies (14 atoms, 5×5×5 k-mesh, bands at 4 k-points): 7 s on 4 vCPUs (AMD EPYC).", "Our DFT code, r²SCAN DFPT Γ-point phonons, permittivity and Born charges with their ground state (14 atoms, 5×5×5 k-mesh, further k-points of its own for the field's response): 37 s on 16 vCPUs (AMD EPYC).", "pydefect, finite-size charge corrections, 12 runs: 2 to 3 s each on 4 vCPUs (AMD EPYC), summing to 35 s.", "Our DFT code, r²SCAN single point with band energies (14 atoms, 5×5×5 k-mesh, bands at 16 k-points): 12 s on 4 vCPUs (Intel Xeon).", "Its runs, timed or not, include those on the perfect crystal, and any on an element, but not those behind its hull of competing phases."]}}